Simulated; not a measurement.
{"step": "MoO2Cl2* → MoO2Cl* + Cl*", "covered_by": "Cl*, 6 in the cell, or 4.8 a nm²", "face": "tetragonal MoSi₂(112)", "about": "Part of a network of reactions for the thermal atomic layer deposition of MoSi2 on itself. The slab was cut from the crystal at rev-vdW-DF2's lattice (a = 3.215, c = 7.867 Å), and is 8.3 Å thick, with its lowest 57% of atoms held and Si outermost. In rev-vdW-DF2 it had the lowest surface energy of 19 endings of 9 low-index faces that aren't polar, each in its smallest cell, at chemical potentials midway between those of the film's equilibria with its two neighbouring solids. In rev-vdW-DF2's tests of this slab with Cl, CO and an adatom, a finer k-mesh than the energies' moved an energy of adsorption by up to 0.02 eV (1.8%), a wider cell (where the site was the same) by 0.03 eV (2.3%), and more held layers by 0.09 eV (7.4%), where the percentages are of those energies' mean size. Its outer atoms shift off their symmetric places, in patterns that lie within 0.02 eV a cell of one another. The film is taken to be this form of the crystal, though it may grow in another, or be amorphous.", "method": "Plane-wave PAW DFT in our DFT code. rev-vdW-DF2 made the structures and vibrations, from starts that learned potentials proposed, and r²SCAN+rVV10, optB88-vdW and RPBE are single points on those structures. optB88-vdW is close kin to rev-vdW-DF2, so their agreement shows little. RPBE has no dispersion, so it binds large fragments too weakly, to the slab and to each other. A star marks what is adsorbed. Energies are electronic, with no zero-point energy unless they say so. PET-MAD ran with D3 dispersion. The slab is Mo24Si60, with its lowest 48 atoms held, in a cell of 1.24 nm² by 25 Å, with a dipole correction. Its k-mesh is 2×2 shifted for structures and 3×3 for energies, which are extrapolated from a Gaussian smearing of 0.2 eV. Each energy had a search for lower electronic states. rev-vdW-DF2's also tested for a magnet, and the other methods have spin only where it found one. In a bond or a structure the slab's atoms are marked (s) and the layer's (l), and z is from the slab's highest atom under the layer alone. Atoms count as bonded within 1.22 times the sum of their covalent radii plus 0.1 Å, and hollows of different stacking aren't told apart. Wavenumbers are with the slab held still, so by the reduced mass the stretch of a bond to one of its atoms is too low, by up to about half where that atom is much the lighter. The layer is held still too, so the stretch of a heavy atom's bond to one of its light atoms can be several times too low. The layer's copies are spectators, and whatever the equation names is added to them. Every structure has that same count, which stay whole on the slab but are arranged anew, and its energy is taken against the layer alone, as its own search arranged it, which needn't be the lowest way. What is added can squeeze the spectators into the rest of a small cell, which can cost more than on a wide face at this coverage. Only a metal atom that is added, bare or in a complex, may bond to spectators, and not if one of its ligands is their like. Any other bond to one counts as another species, and so as another step. Whether such a layer would form, or last at a process's temperature, isn't tested here. Each reactant and product is at its lowest found, in a cell of its own with the whole layer. But MoO2Cl2* was sought by landing the free molecule, so a lower form may lie behind a barrier. A path may pass through such a form, and the values still count from the given one.", "the_layer_alone_in_rev-vdW-DF2": {"copies_by_their_bonds": {"Cl to 1 Si": 6}}, "search": "The learned potential PET-MAD began 18 scans and 40 guesses with the bonds half made, tried tops in 64 further arrangements of the spectators, and refined the lowest. Another search began from a low pose of MoO2Cl2* that DFT had relaxed, and DFT also tried pulling that apart. DFT tried only the lowest few paths, and a lower one may exist. Moves between sites, of the spectators too, are taken to be faster than the step.", "known_errors": ["Against 15 barriers of small molecules on Ru, Rh, Ir and NiAl, derived from measurements (three are those of functionals that match molecular beams, one of them RPBE), the mean absolute error was 0.41 eV (46% of the mean size) in rev-vdW-DF2, 0.50 (55%) in r²SCAN+rVV10, 0.35 (39%) in optB88-vdW and 0.16 (18%) in RPBE. On average rev-vdW-DF2 put the 7 from the gas 0.56 eV (77%) too low, the 5 splittings on the surface 0.29 eV (31%) too low and the 3 recombinations 0.28 eV (22%) too high. In rev-vdW-DF2, 29 differences between them of over 0.2 eV (0.87 on average) were 58% off, and 86% had the right sign. So rev-vdW-DF2 missed our pass mark (0.2 eV and 25%, with differences under 50% off and 85% right in sign). RPBE met it. Trends between faces are barely tested. No measured case had a halogen, a precursor or a large ligand, or was on Mo or a silicide.", "In all 26 whole reactions that were checked against tabulated enthalpies (of metal halides, carbonyls and RuO₄), all four methods put the way from the gaseous precursor to the film too far uphill, by a mean 1.6 to 1.9 eV a molecule (47% to 57% of the mean size). Their spread doesn't show this error, and how it's shared among the steps is unknown.", "That check is of clean faces. Among spectators only two values were checked, water's binding among O on Ru and CO's barrier to burning among O on Rh (with 0.44 of a layer, against the measured 0.5), and the mean absolute error was 0.18 eV (20% of the mean size) in rev-vdW-DF2, 0.33 (37%) in r²SCAN+rVV10, 0.18 (21%) in optB88-vdW and 0.27 (30%) in RPBE. These are too few for a pass.", "A lower arrangement may exist. A fragment that is no step's reactant has seldom had such a start.", "Of 161 random states and tops on covered faces, a search twice as long from another seed found one lower by over 0.1 eV for 29 (18%), by 1.12 eV at most, and only a higher one for 25. It found one for 1 of the 2 that had none.", "In 14 random cases with no spin in the narrower cells, VASP's r²SCAN+rVV10 gave the saddles' heights over their two ends within 0.008 eV of this program's on average (1.0% of their mean size), and 0.04 eV at worst."], "outcome": "On the lowest proposed path DFT found no saddle, and its start relaxed straight to the products. The top is no stationary point: DFT relaxed it with its reacting coordinates held where PET-MAD's path was highest, and with springs on any other bond within the adsorbate that was about to part.", "top_above_the_reactants_eV": {"covered": {"r²SCAN+rVV10": -0.16, "optB88-vdW": -0.13, "RPBE": -0.08}, "clean": {"rev-vdW-DF2": 0.19, "r²SCAN+rVV10": -0.02, "optB88-vdW": 0.22, "RPBE": 0.19}}, "top_above_the_free_molecule_eV": {"covered": {"rev-vdW-DF2": -2.19, "r²SCAN+rVV10": -2.72, "optB88-vdW": -2.33, "RPBE": 0.2, "range": "2.92 eV, 157% of their mean size (0.53 eV without RPBE)", "signs": "differ, but only by RPBE's"}, "clean": {"rev-vdW-DF2": -2.78, "r²SCAN+rVV10": -3.27, "optB88-vdW": -2.8, "RPBE": -1.2}}, "entrance": "PET-MAD pressed the molecule through the layer onto the slab and lifted it off in several ways, and DFT relaxed only the highest point of the lowest one or two, with the height of its centre held and springs that keep its bonds from stretching far, which can raise it. A point whose layer then moved by over 0.8 Å is passed over, so the easiest way in may be lower. It lay 3.5 Å from the slab, and at 0.41 eV against the free molecule in rev-vdW-DF2. It was still 1.1 Å above the layer there, so that energy probably comes from bending the molecule or rearranging the layer, which weren't told apart. It may be a real cost of getting ready to bind, or may be the search's. The layer moved by up to 0.3 Å in that relaxation, so a point further in may lie higher.", "rates": {"about": "By transition-state theory, at kT/h over the highest in free energy of the top and the two sides, with no tunnelling, diffusion or count of equivalent paths. Where two fragments meet, a constant is per site, and is to be multiplied by both coverages. The adsorbate's atoms vibrate harmonically on a rigid slab, with imaginary modes and those under 50 cm⁻¹ raised to that, which understates the entropy of what is loosely bound. They leave out the layer's own vibrations and the entropy of its arrangements. The products apart have no energy here, so no rise to them is counted.", "°C": [200, 300, 400], "forward": "In every method its free energy only falls, so it's at the theory's ceiling of kT/h, about 1e13 per s.", "from_the_gas": {"about": "Of an ideal gas that is trapped at every collision, and then either leaves or takes this step, on 15 sites a nm². It assumes a free way to where the path begins, which may be a ready hole in the layer, so the real chance may be orders of magnitude lower.", "collisions_per_site_and_s_at_10_Pa": [5700.0, 5200.0, 4800.0], "log10_chance_per_collision_if_the_way_in_is_free": {"rev-vdW-DF2": [0.0, 0.0, 0.0], "r²SCAN+rVV10": [0.0, 0.0, 0.0], "optB88-vdW": [0.0, 0.0, 0.0], "RPBE": [-10.0, -9.2, -8.6], "range": [10.0, 9.2, 8.6], "range_without_RPBE": [0.0, 0.0, 0.0]}}}, "in_rev-vdW-DF2": {"apart": {"MoO2Cl2*": "Mo to 2 Mo and 5 Si; Cl to 1 Si (×2); O to 1 Mo and 1 Si; O to 2 Si", "Cl*": "Cl to 1 Si"}, "along_the_path": {"top": {"eV_against_the_top_on_the_structures_mesh": 0.0, "parting_Mo1–Cl2_Å": 3.56, "bonded": "Mo to 2 Mo and 5 Si; Cl to 1 Si; O to 1 Mo and 1 Si; O to 2 Si"}, "after": {"eV_against_the_top_on_the_structures_mesh": -0.07, "parting_Mo1–Cl2_Å": 3.84, "bonded": "Mo to 2 Mo and 5 Si; Cl to 1 Si; O to 1 Mo and 1 Si; O to 2 Si"}}, "at_the_top": {"bonds_to_the_slab_Å": {"Mo1–Si(s)": [2.53, 2.54, 2.65, 2.77, 2.96], "Mo1–Mo(s)": [2.87, 3.23], "Cl2–Si(s)": [2.1], "O4–Si(s)": [1.75], "O4–Mo(s)": [2.11], "O5–Si(s)": [1.76, 1.76]}, "own_bonds_Å": {"Mo1–Cl3": 2.27, "Mo1–O4": 1.99, "Mo1–O5": 2.23}, "bader_charge_e": -2.85, "bader_charges_e": {"Mo1": 1.1, "Cl2": -0.71, "Cl3": -0.43, "O4": -1.28, "O5": -1.52}, "work_function_eV": {"the_layer_alone": 5.84, "with_it": 5.82}, "wavenumbers_cm-1": "34 61 78 121 138 146 199 320 328 334 376 484 518 544 643", "to_the_nearest_spectators_Å": ["O5–Cl(l) 3.02", "O4–Cl(l) 3.25", "Cl3–Cl(l) 3.35"], "structure_Å": "Mo1 0.00 0.00 0.58; Cl2 -3.02 1.13 2.09; Cl3 0.41 0.80 2.67; O4 1.06 -1.67 0.39; O5 -1.27 -1.74 1.16; Si(s) -0.28 0.00 -1.94; Mo(s) 2.11 -0.77 -1.20; Mo(s) -1.00 2.41 -1.32; Si(s) 1.37 1.74 -0.64; Si(s) -1.96 -1.66 -0.46; Si(s) -0.08 -2.95 0.71; Si(s) -2.46 0.84 0.09; Cl(l) 0.51 -3.77 2.51; Cl(l) 3.83 -2.12 2.03; Cl(l) 0.66 4.08 2.08"}}, "notes": ["Where a top lies below the reactants or the products, the barrier is only the rise to the higher of those.", "In RPBE the reactant lies above the free molecule at this structure, so barriers and rates from that state mean little there."], "doubts": ["Some of these results are doubtful; see the notes after them."], "notes_on_the_results": {"doubts": ["MoO2Cl2*, with the layer, moves an atom of the slab by about 1.26 Å, so it doesn't simply lie on the face as that was cut.", "In rev-vdW-DF2 1 of 5 starts of MoO2Cl2* on the clean face didn't stay as they were. The lowest of those became MoOCl2* + O*, 0.07 eV below the given state, which may be short-lived.", "Cl*, with the layer, moves an atom of the slab by about 1.36 Å, so it doesn't simply lie on the face as that was cut.", "The top, with the layer, moves an atom of the slab by about 1.38 Å, so it doesn't simply lie on the face as that was cut.", "Another path has a saddle in rev-vdW-DF2, at +0.20 eV from this top."]}, "run_times": ["a search for a fragment's layers with the learned potential PET-MAD (102 atoms): 1,778 s on 16 vCPUs (AMD EPYC).", "anneals by molecular dynamics, and relaxations with a learned potential, and not DFT (90 atoms): 94 s on one shared H100.", "relaxations with a learned potential, and not DFT (90 atoms): 1 s on one shared H100.", "rev-vdW-DF2 relaxation of a slab in our DFT code, 5 runs (90 atoms): 42 to 80 s each on 16 vCPUs (AMD EPYC).", "rev-vdW-DF2 single point on a slab in our DFT code, with a search for lower electronic states, 3 runs (90 to 95 atoms): 78 to 957 s each on 16 vCPUs (AMD EPYC, Intel Xeon).", "a search for a fragment's poses with the learned potential PET-MAD (89 atoms): 1,492 s on 16 vCPUs (AMD EPYC).", "a search for a step's saddles with the learned potential PET-MAD, 3 runs (89 to 95 atoms): 1,241 to 1,731 s each on 16 vCPUs (AMD EPYC).", "a search for a fragment's poses among spectators with the learned potential PET-MAD (95 atoms): 671 s on 16 vCPUs (AMD EPYC).", "rev-vdW-DF2 search for a saddle and its ends in our DFT code, with the learned potential PET-MAD choosing the steps, 3 runs (95 atoms): 1,130 to 1,684 s each on 16 vCPUs (Intel Xeon).", "r²SCAN+rVV10 single point on a slab in our DFT code, with a search for lower electronic states, 2 runs (90 to 95 atoms): 88 to 307 s each on 16 vCPUs (AMD EPYC, Intel Xeon).", "optB88-vdW single point on a slab in our DFT code, with a search for lower electronic states, 2 runs (90 to 95 atoms): 33 to 63 s each on 16 vCPUs (AMD EPYC, Intel Xeon).", "RPBE single point on a slab in our DFT code, with a search for lower electronic states, 2 runs (90 to 95 atoms): 20 to 32 s each on 16 vCPUs (AMD EPYC).", "rev-vdW-DF2 force constants of an adsorbate by finite differences in our DFT code (95 atoms): 406 s on 16 vCPUs (AMD EPYC)."]}